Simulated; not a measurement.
{"material": "amorphous SiO₂/largely crystalline HfO₂ with an oxide layer of 75% Sn and 25% C", "family": "dipole layers between amorphous silica and largely crystalline hafnia", "design": {"dopant": "C", "codopant": "Sn", "share": 75}, "added_cations_1e14_per_cm2": {"C": 1.81, "Sn": 5.44}, "method": "Learned potentials made this structure. NEP89 quenched the two films, and PET-MAD relaxed them, and then, with every mass set to 25 u, melted the middle of the stack at 5000 K, held it at 3200 K for 4.5 ps, cooled it to 1400 K in 9 ps and then to 100 K, and relaxed it. r²SCAN at 500 eV (PAW, Γ point, dipole correction) then relaxed it for up to 12 steps, towards 0.12 eV/Å. Atoms tagged 0 stayed where the potentials put them, and those tagged 2 moved as one body. The undoped stacks' and crystalline oxides' values were calculated beforehand in the DFT code, with the same PAW files. A threshold shift is the vacuum step of a blank, which is the same stack with a layer of HfO₂, less this stack's. In trials with C alone, no chain of bonds joined the silica to the hafnia in 12 of 16 cells. The shift of such a cell is that of two separate faces with the oxide between them, and not of a bonded gate stack. About half of the carbon was free CO₂.", "check_against_measurements": "This method missed its check: for six elements, differences between mean shifts were 0.32 V off, where 0.25 was allowed and predicting no change gives 0.44. That supports a large change's direction, and not its size. The other quantities are unchecked. No measured shift was compared for C. No measured shift was compared for Sn.", "limits": "There is no silicon channel, gate metal or fixed charge, and the layer was put at the interface by hand. The potentials have no explicit long-range electrostatics. PET-MAD's energies favour large dipoles more than r²SCAN's do, so it probably exaggerates differences between layers. The slab's free faces can set its gap. The melt's height is fixed by an assumed volume for each oxide, which the added thickness mostly repeats.", "note": "This is one small glass. Its step scatters from glass to glass by 0.6 to 1.2 V, depending on the layer, so only the mean of many is a prediction. A state's shares are as the DFT code divides it among the atoms, and another division would give other shares.", "zero_of_the_shifts": "The blank only adds HfO₂ to HfO₂, which should shift nothing, yet its vacuum step lies 0.26 ± 0.05 V from that of the stack with no layer, for an unknown cause. So the zero of these shifts is unsure by about that much, and those from the blank were mostly more negative than the measured ones. This layer's mean shift is negative from the blank and positive from the stack with no layer, so the calculation doesn't show which way it moves a threshold.", "threshold_shift_of_all_cells_V": {"mean": -0.036, "standard_error": 0.083, "cells": 109, "mean_from_the_stack_with_no_layer": 0.243}, "r2SCAN": {"vacuum_step_hafnia_less_silica_eV": -1.263, "slab_gap_eV": 3.072, "highest_filled_state_shares": {"Si": 0.0, "O": 0.95, "Hf": 0.03, "Sn": 0.02, "C": 0.0}, "lowest_empty_state_shares": {"Si": 0.02, "O": 0.6, "Hf": 0.05, "Sn": 0.33, "C": 0.01}, "threshold_shift_V": -0.589, "largest_force_left_eV_per_angstrom": 0.106, "dopants": {"C": {"effective_coordination_number": 2.48, "oxygen_bond_angstrom": 1.221, "share_of_its_oxygens_on_Si": 0.0, "share_of_its_oxygens_on_Hf": 0.6}, "Sn": {"effective_coordination_number": 5.28, "oxygen_bond_angstrom": 2.037, "share_of_its_oxygens_on_Si": 0.07, "share_of_its_oxygens_on_Hf": 0.85}}, "Si_O_Si_bridges": 46, "oxygens_on_one_Si": 4, "O_O_bonds": 0}, "structure_from_the_learned_potentials": {"cell_angstrom": [10.5, 10.5, 30.0], "elements": "Si Si Si O O O O O Si O O O O O O O O O Si O Si O O O Si O O O O O Si O Si O O Si Si O Si Si Si O O O Si O O O Si O O Si O Si Si O O O O O O O O Si O O O Si Si O Si Si Hf O O Hf Hf O Hf O O O O O O Hf O Hf O Hf Hf O O Hf Hf O O O O Hf O O Hf O O O O Hf Hf Hf O Hf O O O O O Hf O O O O O Hf O Hf Hf O Hf O O O Hf O Hf O O O O O Hf O O O Sn C O Sn O O O O Sn O O O O O O O Sn O Sn O C O Sn O", "tags": "101000110010010110110100101010110101100011110110011011010001100101011000122122212221121222221212122211121121112211112121112121221111222221211121111111111111111111111111", "positions_angstrom": [[5.646, 7.862, 11.666], [5.356, 6.507, 6.105], [5.487, 1.706, 9.423], [4.18, 5.397, 5.944], [1.628, 4.806, 5.872], [1.114, 8.47, 8.039], [4.842, 2.732, 10.481], [8.343, 5.408, 14.981], [8.049, 5.33, 6.316], [6.78, 2.412, 8.769], [1.145, 1.594, 13.485], [6.089, 2.103, 6.252], [2.906, 4.525, 8.168], [3.463, 1.972, 12.61], [0.042, 10.028, 6.24], [9.082, 1.741, 13.481], [2.567, 5.402, 12.996], [6.75, 5.894, 5.511], [2.806, 5.613, 9.368], [5.533, 9.36, 12.288], [1.043, 8.726, 6.446], [5.516, 7.92, 10.048], [2.514, 9.02, 5.887], [9.442, 9.755, 8.573], [0.47, 1.75, 9.858], [4.476, 9.098, 7.791], [4.504, 6.929, 12.326], [7.927, 3.803, 6.825], [2.331, 9.973, 12.488], [8.487, 1.21, 7.022], [0.204, 4.758, 10.635], [1.758, 1.243, 10.729], [0.017, 8.71, 9.196], [0.119, 5.064, 12.236], [3.513, 2.834, 6.231], [2.145, 1.1, 12.333], [9.258, 0.682, 12.264], [0.571, 7.324, 5.786], [4.574, 1.642, 6.604], [4.758, 7.742, 8.625], [4.809, 2.658, 12.096], [9.692, 1.299, 10.784], [5.906, 0.382, 10.24], [7.844, 6.066, 18.786], [0.358, 5.767, 6.225], [0.636, 3.342, 10.038], [0.861, 9.16, 10.462], [5.62, 6.753, 7.687], [9.351, 6.058, 8.751], [1.365, 5.78, 10.099], [9.232, 5.005, 9.964], [4.083, 9.208, 6.21], [3.778, 5.169, 10.577], [1.101, 6.074, 13.101], [9.804, 0.37, 7.444], [9.604, 7.438, 9.534], [4.896, 7.964, 5.485], [0.142, 5.61, 7.846], [4.504, 1.344, 8.209], [10.216, 9.912, 12.649], [4.902, 4.188, 12.672], [0.369, 1.413, 8.148], [4.37, 0.25, 5.786], [3.94, 5.426, 12.161], [9.456, 5.36, 5.49], [0.622, 6.216, 14.63], [3.315, 7.041, 8.791], [1.005, 9.131, 12.068], [6.306, 0.211, 11.806], [8.207, 6.273, 7.637], [3.06, 4.377, 6.544], [7.349, 2.369, 7.233], [2.72, 3.658, 16.571], [9.898, 5.168, 24.458], [6.401, 7.975, 24.514], [8.211, 10.178, 20.408], [1.151, 9.126, 24.083], [9.9, 10.418, 24.46], [8.148, 3.875, 24.087], [2.835, 3.737, 20.638], [1.15, 7.656, 22.692], [1.148, 5.131, 22.5], [2.898, 5.168, 24.454], [9.502, 3.489, 16.62], [4.686, 6.266, 18.855], [2.9, 1.292, 22.984], [9.927, 8.951, 20.74], [8.152, 9.125, 24.087], [6.396, 2.725, 24.515], [6.399, 1.289, 22.989], [1.149, 3.876, 24.082], [8.147, 2.404, 22.701], [6.458, 1.056, 20.83], [2.9, 6.542, 22.984], [9.715, 2.287, 18.329], [4.658, 10.381, 22.502], [8.155, 1.065, 18.799], [2.9, 7.978, 24.51], [4.655, 5.132, 22.502], [4.65, 3.876, 24.084], [4.639, 3.48, 18.785], [9.832, 6.192, 20.706], [4.67, 10.108, 20.421], [8.15, 7.655, 22.698], [10.05, 3.784, 19.819], [5.961, 1.613, 12.585], [8.149, 5.128, 22.504], [1.245, 5.013, 20.232], [10.428, 2.316, 14.9], [1.531, 10.307, 17.093], [4.652, 7.656, 22.696], [9.897, 1.29, 22.987], [2.888, 1.011, 20.869], [1.144, 1.294, 18.92], [6.425, 3.712, 20.616], [6.416, 6.211, 20.885], [8.149, 10.379, 22.504], [6.344, 2.269, 19.184], [6.399, 5.166, 24.461], [0.736, 9.328, 15.569], [2.977, 6.258, 20.813], [4.943, 8.755, 18.868], [1.148, 10.381, 22.5], [1.0, 10.296, 20.408], [9.903, 7.977, 24.51], [8.186, 4.786, 20.33], [4.653, 9.126, 24.085], [1.147, 2.405, 22.693], [8.354, 5.082, 16.957], [9.849, 1.014, 20.868], [2.777, 9.093, 20.32], [2.747, 8.804, 17.393], [6.401, 6.539, 22.988], [4.65, 2.406, 22.695], [9.899, 6.54, 22.986], [6.4, 10.416, 24.463], [2.901, 10.418, 24.453], [6.47, 9.058, 20.815], [2.898, 2.728, 24.508], [7.037, 7.155, 12.175], [4.62, 4.879, 20.375], [4.683, 0.989, 18.977], [9.9, 2.727, 24.512], [1.856, 4.019, 18.303], [6.446, 7.554, 19.378], [5.375, 5.44, 15.828], [8.123, 8.641, 18.896], [9.926, 7.663, 19.107], [8.477, 8.265, 14.681], [1.067, 7.596, 12.535], [5.557, 6.361, 14.926], [5.635, 10.497, 15.557], [3.134, 7.641, 18.957], [6.241, 1.896, 16.736], [1.265, 6.687, 18.983], [2.869, 1.733, 17.024], [10.469, 1.227, 16.572], [4.228, 4.886, 15.862], [0.403, 9.418, 18.515], [7.892, 3.577, 18.523], [2.984, 2.25, 19.201], [1.393, 3.622, 15.241], [7.367, 6.798, 14.057], [9.65, 6.773, 17.16], [5.935, 0.932, 16.148], [6.277, 5.109, 16.652], [10.198, 7.724, 15.47], [7.855, 10.433, 11.986]]}, "structure_after_r2SCAN": {"cell_angstrom": [10.5, 10.5, 30.0], "elements": "Si Si Si O O O O O Si O O O O O O O O O Si O Si O O O Si O O O O O Si O Si O O Si Si O Si Si Si O O O Si O O O Si O O Si O Si Si O O O O O O O O Si O O O Si Si O Si Si Hf O O Hf Hf O Hf O O O O O O Hf O Hf O Hf Hf O O Hf Hf O O O O Hf O O Hf O O O O Hf Hf Hf O Hf O O O O O Hf O O O O O Hf O Hf Hf O Hf O O O Hf O Hf O O O O O Hf O O O Sn C O Sn O O O O Sn O O O O O O O Sn O Sn O C O Sn O", "tags": "101000110010010110110100101010110101100011110110011011010001100101011000122122212221121222221212122211121121112211112121112121221111222221211121111111111111111111111111", "positions_angstrom": [[5.704, 7.804, 11.631], [5.356, 6.507, 6.105], [5.502, 1.67, 9.409], [4.18, 5.397, 5.944], [1.628, 4.806, 5.872], [1.114, 8.47, 8.039], [4.854, 2.669, 10.482], [8.508, 5.173, 14.626], [8.049, 5.33, 6.316], [6.78, 2.412, 8.769], [1.069, 1.52, 13.108], [6.089, 2.103, 6.252], [2.906, 4.525, 8.168], [3.522, 1.862, 12.597], [0.042, 10.028, 6.24], [9.044, 1.577, 13.404], [2.65, 5.278, 12.887], [6.75, 5.894, 5.511], [2.846, 5.602, 9.365], [5.608, 9.291, 12.272], [1.043, 8.726, 6.446], [5.519, 7.906, 10.033], [2.514, 9.02, 5.887], [9.442, 9.755, 8.573], [0.563, 1.699, 9.813], [4.476, 9.098, 7.791], [4.615, 6.838, 12.336], [7.927, 3.803, 6.825], [2.379, 9.9, 12.394], [8.487, 1.21, 7.022], [0.236, 4.707, 10.599], [1.94, 1.184, 10.531], [0.017, 8.71, 9.196], [0.155, 4.984, 12.198], [3.513, 2.834, 6.231], [2.228, 1.016, 12.144], [9.328, 0.541, 12.192], [0.571, 7.324, 5.786], [4.574, 1.642, 6.604], [4.758, 7.742, 8.625], [4.87, 2.563, 12.087], [9.84, 1.167, 10.753], [5.91, 0.325, 10.196], [7.881, 5.7, 18.354], [0.358, 5.767, 6.225], [0.669, 3.285, 10.044], [0.889, 9.11, 10.451], [5.62, 6.753, 7.687], [9.351, 6.058, 8.751], [1.409, 5.731, 10.101], [9.261, 4.98, 9.945], [4.083, 9.208, 6.21], [3.882, 5.149, 10.518], [1.195, 5.948, 13.027], [9.804, 0.37, 7.444], [9.607, 7.433, 9.536], [4.896, 7.964, 5.485], [0.142, 5.61, 7.846], [4.504, 1.344, 8.209], [10.217, 9.734, 12.631], [4.984, 4.1, 12.641], [0.369, 1.413, 8.148], [4.37, 0.25, 5.786], [4.044, 5.344, 12.107], [9.456, 5.36, 5.49], [0.766, 6.048, 14.566], [3.315, 7.041, 8.791], [1.048, 9.028, 12.052], [6.372, 0.128, 11.739], [8.207, 6.273, 7.637], [3.06, 4.377, 6.544], [7.349, 2.369, 7.233], [2.908, 3.35, 16.197], [10.081, 4.855, 24.024], [6.584, 7.662, 24.079], [8.379, 9.856, 19.985], [1.334, 8.813, 23.648], [10.083, 10.105, 24.025], [8.332, 3.562, 23.653], [3.028, 3.434, 20.231], [1.333, 7.343, 22.258], [1.331, 4.818, 22.066], [3.082, 4.855, 24.02], [9.705, 3.248, 16.334], [4.861, 5.953, 18.404], [3.083, 0.979, 22.55], [10.131, 8.663, 20.359], [8.335, 8.812, 23.653], [6.58, 2.412, 24.08], [6.582, 0.976, 22.555], [1.332, 3.563, 23.648], [8.33, 2.091, 22.266], [6.633, 0.734, 20.397], [3.084, 6.229, 22.55], [9.886, 1.943, 18.039], [4.841, 10.068, 22.067], [8.298, 0.715, 18.377], [3.084, 7.665, 24.075], [4.838, 4.819, 22.068], [4.833, 3.562, 23.65], [4.807, 3.168, 18.35], [9.984, 5.904, 20.259], [4.854, 9.792, 19.992], [8.333, 7.342, 22.264], [10.235, 3.487, 19.469], [6.033, 1.517, 12.549], [8.332, 4.816, 22.07], [1.435, 4.698, 19.804], [10.488, 2.153, 14.687], [1.746, 10.062, 16.691], [4.835, 7.343, 22.262], [10.08, 0.976, 22.552], [3.089, 0.698, 20.45], [1.385, 0.98, 18.52], [6.579, 3.402, 20.194], [6.582, 5.907, 20.465], [8.332, 10.066, 22.07], [6.524, 1.957, 18.766], [6.582, 4.853, 24.027], [0.901, 9.141, 15.165], [3.174, 5.96, 20.377], [5.128, 8.447, 18.431], [1.331, 10.068, 22.066], [1.208, 9.987, 19.991], [10.086, 7.664, 24.076], [8.338, 4.478, 19.924], [4.836, 8.813, 23.65], [1.33, 2.092, 22.259], [8.51, 4.79, 16.589], [10.025, 0.732, 20.375], [2.958, 8.783, 19.867], [2.909, 8.516, 16.97], [6.584, 6.226, 22.554], [4.833, 2.093, 22.26], [10.082, 6.228, 22.552], [6.583, 10.103, 24.029], [3.084, 10.105, 24.018], [6.635, 8.735, 20.396], [3.081, 2.415, 24.074], [7.128, 7.091, 12.028], [4.799, 4.58, 19.946], [4.86, 0.671, 18.547], [10.083, 2.414, 24.077], [2.027, 3.697, 17.922], [6.613, 7.242, 18.959], [5.539, 5.132, 15.571], [8.317, 8.293, 18.532], [10.15, 7.385, 18.751], [8.522, 8.081, 14.606], [1.154, 7.488, 12.495], [5.753, 6.234, 14.894], [5.694, 10.03, 15.329], [3.323, 7.333, 18.504], [6.402, 1.509, 16.32], [1.463, 6.39, 18.572], [3.045, 1.407, 16.582], [10.606, 0.956, 16.273], [4.353, 4.674, 15.551], [0.577, 9.138, 18.104], [8.098, 3.224, 18.167], [3.19, 1.944, 18.802], [1.551, 3.389, 14.917], [7.479, 6.617, 13.871], [9.773, 6.508, 16.879], [6.037, 0.505, 15.832], [6.451, 4.551, 16.228], [10.301, 7.584, 15.271], [7.923, 10.332, 11.813]]}, "run_times": ["melt and quench of 2 cells with the learned potential PET-MAD, 64 runs (168 atoms): 2,251 to 5,944 s each on 4 vCPUs (AMD EPYC, Intel Xeon).", "r²SCAN relaxation, 119 runs (168 atoms): 182 to 920 s each on 16 vCPUs (AMD EPYC, Intel Xeon).", "HSE06 single point, 4 runs (168 atoms): 528 to 928 s each on 16 vCPUs (AMD EPYC, Intel Xeon)."]}